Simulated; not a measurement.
{"formula": "Ba2CeCo2O6", "space_group": "C2/m", "property": "Bader charges", "method": {"name": "r²SCAN+U (U = 1 eV on Ce and 2.3 eV on Co), with Bader's analysis of the density", "program": "our DFT code", "known_error": "In our tests on over 100 crystals, our DFT code's and VASP's mean charges of an element differed by 0.01 e in the median, and by about 0.3 e at most, in perchlorates, where our DFT code's match a calculation with all the electrons."}, "notes": ["A Bader charge is not an oxidation state: in a salt it's usually smaller, and in an alloy it also counts how the atoms share the space.", "Our own script averages the atoms' charges, and gives any maximum of the density on a bond between two like atoms of a non-metal or metalloid to those atoms.", "The remaining notes are on the crystal's structure and ground state.", "In our tests on oxides, the gap in r²SCAN with a U missed measured ones by 0.5 eV on average, and was about as often too wide as too narrow.", "r²SCAN+U can choose the wrong magnetic order, or give one to a crystal that really has none.", "With a U, an order of the d orbitals can distort a crystal far more than it really does."], "structure": {"cell": {"a": 10.608, "b": 5.967, "c": 6.636, "beta": 120.52}, "sites": [["Ba", "4i", 0.2155, 0, 0.6779], ["Ce", "2a", 0, 0, 0], ["Co", "4i", 0.439, 0, 0.254], ["O", "4i", 0.2391, 0, 0.1144], ["O", "8j", 0.0561, 0.2498, 0.2911]], "relaxed_in": "r²SCAN+U (U = 1 eV on Ce and 2.3 eV on Co)", "starting_structure": "a calculated one from the Alexandria database"}, "values": {"mean_charges_e": {"Ba": 1.57, "Ce": 2.36, "Co": 1.16, "O": -1.3}, "mean_basin_volumes_Å3": {"Ba": 24.2, "Ce": 15.7, "Co": 12.7, "O": 15.2}}, "ground_state": {"method": "r²SCAN+U", "program": "our DFT code", "energy_above_hull_meV_per_atom": 64, "magnetic_order": "antiferromagnetic"}, "notes_on_the_results": {"notes": ["The remaining notes are on the crystal's structure and ground state.", "The crystal's relaxation began in space group R-3m with 11 atoms in the primitive cell, and didn't keep that symmetry."]}, "run_times": {"this_property": ["Our DFT code, r²SCAN+U single point with Bader charges (22 atoms, 120 k-points, spin-polarised): 71 s on 16 vCPUs (AMD EPYC)."]}}